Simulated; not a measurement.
{"formula": "Cu2HgSnS4", "space_group": "Pmn2_1", "property": "Seebeck coefficient against doping and temperature", "of": {"carriers": "holes"}, "method": {"name": "Boltzmann equation at a constant relaxation time, on r²SCAN's bands with spin–orbit coupling", "program": "The DFT code and BoltzTraP2 26.3.1", "known_error": "In our tests on six undoped semimetals at 300 K, it had the wrong sign in four, and missed the measured coefficients by 9 to 177 μV/K. In later tests with the DFT code on ScAs and WSi₂, whose bands overlap by over 1 eV, it had the right signs, and missed their small coefficients by up to 7 μV/K. In our tests on 18 doped crystals with gaps under 1 eV in r²SCAN, it missed 76 measured coefficients by 24 μV/K in the median, and nine in ten by under 100."}, "notes": ["BoltzTraP2 interpolated the bands from 107 k-points that symmetry leaves distinct, and misses further points near the edges by about 2 meV.", "The undoped values hang on the gap, and the coefficient above all on the assumption that electrons and holes have the same relaxation time.", "Each mass is that of one parabolic band with as many holes and the same conductivity or Seebeck coefficient. Those are of the holes alone, and count the undoped crystal's own among them.", "The values without an axis are for grains of all orientations side by side.", "While one sign of carrier conducts, the coefficient depends on how the relaxation time changes with energy, and not on its length. The second set of values has scattering in proportion to the density of states, which in doped crystals missed measurements by more, nearly always falling short, and sometimes had the wrong sign.", "Doping only moves the Fermi level in the static crystal's bands, which is crude at 10²¹ per cm³. Phonon drag and polarons are left out, and whether the crystal can be so doped or so heated isn't calculated.", "The remaining notes are on the crystal's structure and ground state.", "r²SCAN puts Cu's and Ag's filled d levels too high, so such a compound's gap is typically 0.6 to 1.1 eV too narrow, and can close."], "caution": "Some of these results are doubtful; see the notes after them.", "values": {"net_doping_per_cm3": [1e+18, 1e+19, 1e+20, 1e+21], "seebeck_coefficient_microvolt_per_K": {"300 K": [-67, 131, 187, 74], "600 K": [-74, -24, 226, 124], "900 K": [-71, -53, 146, 157]}, "seebeck_coefficient_with_scattering_by_density_of_states_microvolt_per_K": {"300 K": [-42, -104, -188, 36], "600 K": [-30, -44, -124, -39], "900 K": [-29, -34, -78, -129]}, "seebeck_coefficient_by_axis_microvolt_per_K": {"a": {"300 K": [-52, 166, 202, 77], "600 K": [-51, 16, 250, 125], "900 K": [-46, -20, 192, 158]}, "b": {"300 K": [-63, 113, 164, 58], "600 K": [-76, -36, 191, 105], "900 K": [-80, -67, 102, 137]}, "c": {"300 K": [-87, 119, 196, 83], "600 K": [-89, -45, 231, 138], "900 K": [-82, -66, 139, 170]}}, "conductivity_over_relaxation_time_1e18_per_ohm_m_s": {"300 K": [0.43, 0.37, 2.0, 18], "600 K": [1.5, 1.3, 2.1, 17], "900 K": [3.0, 2.8, 2.8, 16]}, "conductivity_over_relaxation_time_by_axis_1e18_per_ohm_m_s": {"a": {"300 K": [0.37, 0.35, 2.1, 22], "600 K": [1.3, 1.1, 2.4, 21], "900 K": [2.6, 2.5, 3.0, 19]}, "b": {"300 K": [0.52, 0.45, 2.1, 15], "600 K": [1.6, 1.4, 2.0, 13], "900 K": [3.1, 2.9, 2.6, 12]}, "c": {"300 K": [0.39, 0.3, 1.6, 17], "600 K": [1.6, 1.3, 1.9, 17], "900 K": [3.4, 3.1, 2.8, 16]}}, "undoped_seebeck_coefficient_microvolt_per_K": {"300 K": -83, "600 K": -78, "900 K": -73}, "undoped_seebeck_coefficient_with_scattering_by_density_of_states_microvolt_per_K": {"300 K": -32, "600 K": -29, "900 K": -28}, "undoped_seebeck_coefficient_by_axis_microvolt_per_K": {"a": {"300 K": -72, "600 K": -58, "900 K": -49}, "b": {"300 K": -76, "600 K": -79, "900 K": -81}, "c": {"300 K": -100, "600 K": -92, "900 K": -84}}, "undoped_conductivity_over_relaxation_time_1e18_per_ohm_m_s": {"300 K": 0.49, "600 K": 1.6, "900 K": 3.1}, "undoped_conductivity_over_relaxation_time_by_axis_1e18_per_ohm_m_s": {"a": {"300 K": 0.42, "600 K": 1.3, "900 K": 2.7}, "b": {"300 K": 0.59, "600 K": 1.7, "900 K": 3.2}, "c": {"300 K": 0.47, "600 K": 1.7, "900 K": 3.4}}, "undoped_carriers_of_each_sign_per_cm3": {"300 K": 1.3e+18, "600 K": 6.8e+18, "900 K": 1.8e+19}, "fermi_level_below_the_valence_band_top_eV": {"300 K": [-0.07, -0.03, 0.04, 0.18], "600 K": [-0.15, -0.12, -0.01, 0.16], "900 K": [-0.22, -0.2, -0.09, 0.13]}, "conductivity_mass_in_electron_masses": {"300 K": [1.3, 1.4, 1.4, 1.6], "600 K": [1.5, 1.5, 1.5, 1.6], "900 K": [1.6, 1.7, 1.7, 1.8]}, "seebeck_mass_in_electron_masses": {"300 K": [1.6, 1.7, 1.9, 2.5], "600 K": [2.1, 2.1, 2.2, 2.4], "900 K": [2.2, 2.2, 2.2, 2.2]}, "highest_power_factor_over_relaxation_time_1e10_W_per_m_K2_s": {"300 K": 9.9, "600 K": 27, "900 K": 39}, "doping_at_that_power_factor_per_cm3": {"300 K": 8e+20, "600 K": 9e+20, "900 K": 1e+21}, "seebeck_coefficient_at_that_power_factor_microvolt_per_K": {"300 K": 83, "600 K": 134, "900 K": 157}, "with_a_coefficient_of_at_least_100_microvolt_per_K": {"highest_power_factor_over_relaxation_time_1e10_W_per_m_K2_s": {"300 K": 9.6}, "doping_at_that_power_factor_per_cm3": {"300 K": 5e+20}, "seebeck_coefficient_at_that_power_factor_microvolt_per_K": {"300 K": 101}}, "gap_of_these_bands_eV": 0.01}, "structure": {"cell": {"a": 7.854, "b": 6.737, "c": 6.45}, "sites": [["Cu", "4b", 0.2501, 0.1647, 0], ["Hg", "2a", 0, 0.3379, 0.5069], ["Sn", "2a", 0, 0.6733, 1.0004], ["S", "2a", 0, 0.3216, 0.904], ["S", "2a", 0, 0.701, 0.3787], ["S", "4b", 0.2576, 0.1479, 0.3563]], "relaxed_in": "r²SCAN", "starting_structure": "a guess, made by putting other elements into a known structure and scaling its cell"}, "ground_state": {"method": "r²SCAN", "program": "dft", "energy_above_hull_meV_per_atom": 10, "magnetic_order": "none"}, "notes_on_the_results": {"notes": ["The undoped crystal's own electrons and holes change the coefficient by 10 μV/K or more up to 10¹⁹ per cm³ at 300 K, up to 10²⁰ at 600 K and up to 10²⁰ at 900 K, and the second set's often at heavier doping and lower temperature too. Those values, of which some even have their sign reversed, hang on the gap, and on giving electrons and holes the same relaxation time. r²SCAN usually makes a gap too narrow. HSE06 gives these bands a gap of 0.74 eV.", "The bands have next to no gap or overlap, against a gap or overlap of under 0.05 eV without spin–orbit coupling. A narrow gap or an overlap can change much with the method, and these results with it.", "Within 0.3 eV of their top, the valence bands have maxima at Γ (one valley), at Γ (one valley, 0.05 eV lower) and at Γ (one valley, in one spin–orbit branch, 0.13 eV lower). Where the coupling parts the spins, a valley that is named for a point may lie beside it.", "If the real crystal has a gap, even HSE06 may leave it too narrow or closed, since the structure was relaxed without one, which can move the bonds that set it.", "The highest power factor is sought among the dopings of 10¹⁷ to 10²¹ per cm³ that give the coefficient the carriers' own sign, and leave the Fermi level within 0.5 eV of the gap. At 900 K it is still rising at one of those limits. At 300 K its coefficient is under 100 μV/K in size, so the carriers' own conduction of heat would leave a poor thermoelectric."]}, "run_times": {"this_property": ["r²SCAN+SOC single point with band energies, 4 runs (16 atoms, 160 k-points): from 44 s (bands at 9 k-points) to 88 s (bands at 73 k-points) on 16 vCPUs (AMD EPYC), summing to 4.2 min.", "BoltzTraP2, band interpolation and Boltzmann transport (16 atoms, 20 bands, 107 irreducible k-points): 9 s on 4 vCPUs (Intel Xeon).", "BoltzTraP2, band interpolation and search for valleys (16 atoms, 20 bands, 107 irreducible k-points): 6 s on 4 vCPUs (Intel Xeon).", "Together these used 68 vCPU-minutes."]}}